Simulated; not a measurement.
{"formula": "Rb3YF6", "space_group": "I4/mmm", "property": "relaxed structure and formation energy", "method": {"name": "r²SCAN", "program": "dft", "known_error": "On oxides and halides in our tests, it missed measured formation enthalpies by 0.07 eV per atom and volumes by 1% on average. Its competing phases and elements may have used any of our builds. Put on one zero, their energies agreed within 0.13 meV per atom in nine of ten, but about one magnetic run in fifty ended in another state."}, "notes": ["A learned potential took the relaxation's first steps, and DFT finished it. No distortion of lower symmetry was looked for, except any that an order of spins or orbitals brings, so the crystal may be unstable against one.", "The hull is built from a list of measured and predicted phases of these elements, in the same method. Most of those were relaxed by a learned potential and then loosely by DFT, which in a few left the potential's cell as it was.", "In our tests the cohesive energies of 22 transition metals missed by 0.4 eV per atom on average, and a compound carries its elements' errors in proportion.", "A label such as Rb1 counts that element's sites, in the structure's order.", "The formation energy is relative to bcc Rb, hcp Y (ferromagnetic in r²SCAN, unlike the real metal; the moments lower that metal by about 40 meV per Y atom) and F₂ molecules.", "A real form can lie above another if it is made at high pressure or temperature. DFT can also misrank two forms, as r²SCAN puts rutile above anatase, and hcp Co above bcc.", "The gap of a halide in r²SCAN is typically 25 to 35% too narrow, by our tests."], "values": {"formation_energy_eV_per_atom": -3.458, "energy_above_hull_meV_per_atom": 113, "cohesive_energy_eV_per_atom": 4.62, "band_gap_eV": 5.76, "gap_is_direct": true, "least_direct_gap_eV": 5.76, "density_g_per_cm3": 3.25, "volume_Å3_per_atom": 23.48, "magnetic_order": "none", "dimensions_of_bonding": 3, "is_polar": false, "nearest_neighbours_Å": {"Y–F": 2.15, "Rb–F": 2.6}, "neighbours": {"Rb1": "2 F at 2.60 Å (180° apart) [8 more F at 3.75 Å]", "Rb2": "8 F (4 at 2.75 and 4 at 3.50 Å)", "Y": "6 F (4 at 2.15 and 2 at 2.20 Å) [YF₆ octahedron]", "F1": "1 Y at 2.20 Å and 5 Rb (1 at 2.60 and 4 at 3.50 Å)", "F2": "1 Y at 2.15 Å and 2 Rb at 2.75 Å"}, "lowest_mixture_of_other_formulas": [{"formula": "Rb2YF5", "space_group": "Pnma", "share_of_atoms": 0.8, "formation_energy_eV_per_atom": -3.746, "structure_is_by_analogy": true}, {"formula": "RbF", "space_group": "Fm-3m", "share_of_atoms": 0.2, "formation_energy_eV_per_atom": -2.87, "structure_is_from": "the Materials Project"}], "energy_above_that_mixture_meV_per_atom": 113}, "measured": ["Measured: volume 20.16 Å³/atom (diffraction)."], "structure": {"cell": {"a": 6.993, "c": 9.604}, "sites": [["Rb", "2a", 0, 0, 0], ["Rb", "4d", 0, 0.5, 0.25], ["Y", "2b", 0, 0, 0.5], ["F", "4e", 0, 0, 0.2707], ["F", "8j", 0.1927, 0.5, 0]], "relaxed_in": "r²SCAN", "before_relaxation": {"source": "a calculated one from the Materials Project", "space_group": "I4/mmm", "cell": {"a": 7.174, "c": 9.646}, "sites": [["Rb", "2a", 0, 0, 0], ["Rb", "4d", 0, 0.5, 0.25], ["Y", "2b", 0, 0, 0.5], ["F", "4e", 0, 0, 0.2696], ["F", "8j", 0.1961, 0.5, 0]]}}, "notes_on_the_results": {"notes": ["Another structure of this formula, one built by analogy with a form of K₃YF₆, in space group P2_1/c, lies 103 meV per atom below the crystal. That structure has a formation energy of −3.561 eV per atom and 20.9 Å³ per atom, and is listed with 20 atoms in its primitive cell. On its own mesh of k-points, that structure's gap is 7.1 eV in r²SCAN.", "The relaxed crystal is itself among the listed phases, one from the Materials Project, and the Materials Project or the COD lists a sample in its space group.", "No moments survive from a start with parallel spins.", "The band gap is direct, at Γ. The valence bands are as high at the zone-boundary point k = (0, 0, 1), to within 0.01 eV. Here k is in the reciprocal axes of the conventional cell."]}, "run_times": {"relaxation_and_ground_state": ["r²SCAN single point, 2 runs (10 atoms): 7 s (192 k-points) and 11 s (75 k-points, spin-polarised) on 4 vCPUs (Intel Xeon Platinum 8488C).", "r²SCAN relaxation (10 atoms, 75 k-points, 5 steps): 7 s on 4 vCPUs (Intel Xeon 6975P-C).", "r²SCAN single point with band energies, 6 runs (10 atoms, 75 k-points): from 6 s (bands at 14 k-points) to 10 s (bands at 34 k-points) on 4 vCPUs (Intel Xeon), summing to 48 s.", "Together these used 4.9 vCPU-minutes."]}}